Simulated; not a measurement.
{"formula": "Mg4Hf", "space_group": "I4/mmm", "property": "Bader charges", "method": {"name": "r²SCAN, with Bader's analysis of the density", "program": "our DFT code", "known_error": "In our tests on over 100 crystals, our DFT code's and VASP's mean charges of an element differed by 0.01 e in the median, and by about 0.3 e at most, in perchlorates, where our DFT code's match a calculation with all the electrons."}, "notes": ["Sites are numbered by element in the order of the structure's list, and are given only where an element's atoms differ by 0.05 e or more.", "A Bader charge is not an oxidation state: in a salt it's usually smaller, and in an alloy it also counts how the atoms share the space.", "Our own script averages the atoms' charges, and gives any maximum of the density on a bond between two like atoms of a non-metal or metalloid to those atoms.", "Electrons between the atoms, as in an electride, count as an atom's unless the density has a maximum there.", "The values leave out spin–orbit coupling."], "structure": {"cell": {"a": 3.159, "c": 22.021}, "sites": [["Mg", "4e", 0, 0, 0.2001], ["Mg", "4e", 0, 0, 0.4006], ["Hf", "2a", 0, 0, 0]], "relaxed_in": "r²SCAN", "starting_structure": "a calculated one from the Alexandria database"}, "values": {"mean_charges_e": {"Mg": 0.46, "Hf": -1.84}, "charges_of_unlike_sites_e": {"Mg1": -0.24, "Mg2": 1.16}, "mean_basin_volumes_Å3": {"Mg": 17.2, "Hf": 40.9}}, "ground_state": {"method": "r²SCAN", "program": "our DFT code", "energy_above_hull_meV_per_atom": 56, "magnetic_order": "none"}, "run_times": {"this_property": ["Our DFT code, r²SCAN single point with Bader charges (5 atoms, 1,024 k-points): 12 s on 4 vCPUs (AMD EPYC)."]}}